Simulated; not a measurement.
{"formula": "Cs2MnHfSe4", "space_group": "Fddd", "property": "altermagnetism and spin splitting", "method": {"name": "r²SCAN+rVV10", "program": "dft", "known_error": "Its classing of a given order agreed with a second analysis for all 137 antiferromagnets in our tests, so it is as sure as the calculated order and structure."}, "notes": ["The values leave out spin–orbit coupling.", "The remaining notes are on the crystal's structure and ground state.", "Without a U, the gap in r²SCAN+rVV10 of a compound with moments on an open d shell can be several times too narrow.", "r²SCAN+rVV10 can choose the wrong magnetic order, or give one to a crystal that really has none."], "values": {"is_altermagnet": false, "largest_spin_moment_within_a_sphere_μB": 4.22}, "structure": {"origin_choice": 2, "cell": {"a": 6.253, "b": 14.281, "c": 25.523}, "sites": [["Cs", "16g", 0.125, 0.125, 0.447], ["Mn", "8a", 0.125, 0.125, 0.125], ["Hf", "8b", 0.125, 0.125, 0.625], ["Se", "32h", 0.1204, 0.2761, 0.9293]], "relaxed_in": "r²SCAN+rVV10", "starting_structure": "a calculated one from the Alexandria database"}, "ground_state": {"method": "r²SCAN+rVV10", "program": "dft", "energy_above_hull_meV_per_atom": 54, "magnetic_order": "antiferromagnetic"}, "notes_on_the_results": {"notes": ["In the calculated order, spins are parallel out to 6.25 Å, and opposed in half of the Mn–Mn pairs at 7.48 Å and in all at 7.80 Å. The real crystal's pattern can be another.", "It isn't an altermagnet, since a translation takes one spin's atoms to the other's, which makes the two spins' bands the same at every k-point. None of the orders that were searched is one."]}}